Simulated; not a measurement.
{"formula": "Y3RhPd2", "space_group": "Cmmm", "property": "optical response and colour of a metal", "method": {"name": "r²SCAN", "program": "dft", "known_error": "In our tests on 21 metals, its reflectance near 633 nm missed the measured one by 4 percentage points in the median, but by 19 to 28 in copper, TiN and AuAl₂, and in an earlier test by 38 in VN."}, "notes": ["The spectrum is that of independent particles, without local fields or spin–orbit coupling. The free electrons' damping isn't calculated, but taken as 0.1 eV. The transitions between bands are smeared by 0.1 eV, and their lifetimes, which would smooth peaks and dips, are left out.", "A reflectance is a flat surface's at normal incidence, and the colour is that of its mirror reflection in daylight. They and ε are means over polarisations. The film is free-standing and has that mean ε, and the sunlight is AM1.5G. The sphere is far smaller than the wavelength, and a value for a range is a mean over photon energy.", "The lowest plasmon is taken as the first energy at which ε₁ rises through zero with an ε₂ under 2, or under 5 if that zero is sharp. The strongest peak of energy loss can lie far higher. Over 8 eV ε₁ often grazes zero, so the plasmon can be many eV wide, and another zero could have counted. Its energy hasn't been tested against measurement."], "structure": {"cell": {"a": 4.906, "b": 14.702, "c": 6.96}, "sites": [["Y", "4k", 0, 0, 0.2461], ["Y", "8n", 0, 0.3314, 0.2442], ["Rh", "4i", 0, 0.1665, 0], ["Pd", "2b", 0.5, 0, 0], ["Pd", "2c", 0.5, 0, 0.5], ["Pd", "4j", 0, 0.1659, 0.5]], "relaxed_in": "r²SCAN", "starting_structure": "a calculated one from the Alexandria database"}, "values": {"unscreened_plasma_energy_of_free_electrons_eV": 5.58, "least_unscreened_plasma_energy_over_polarisations_eV": 5.49, "polarisation_of_plasmon_and_onset": "none, as they are those of the mean ε", "lowest_plasmon_eV": 11.18, "interband_onset_eV": null, "reflectance_percent": {"450 nm": 38, "550 nm": 44, "633 nm": 56, "650 nm": 58}, "permittivity_at_633_nm": {"ε1": -5.1, "ε2": 8.6}, "interband_ε2": {"0.5 eV": 28, "0.75 eV": 19, "1 eV": 16, "1.25 eV": 16, "1.5 eV": 13, "2 eV": 8.0, "3 eV": 6.6, "5 eV": 9.6}, "plasmonic_quality_−ε1/ε2_at_633_nm": 0.59, "colour_CIELAB": {"L*": 73, "a*": 5, "b*": 9, "C*": 10}, "sunlight_absorbed_by_an_opaque_piece_percent": 39, "daylight_through_a_10_nm_film_percent": 45, "width_of_hyperbolic_range_eV": 0.0, "absorption_of_a_small_sphere_in_water_um2_per_um3": {"400 to 700 nm": 29, "700 to 1350 nm": 7.0}, "mean_interband_ε2_from_800_to_2500_nm": 17}, "ground_state": {"method": "r²SCAN", "program": "dft", "energy_above_hull_meV_per_atom": 21, "magnetic_order": "none"}, "notes_on_the_results": {"notes": ["The free electrons' plasma energy is 5.58 eV (5.6 along a, 5.5 along b and 5.7 along c). The mean ε₁ first rises through zero at 2.81 eV, but with an ε₂ of 7.3 that is too damped to count as a plasmon. The lowest zero that is sharp, or has little loss, is the plasmon at 11.18 eV.", "Up to 8 eV, the mean ε₂ of the transitions between bands has a local peak of 10 at 4.8 eV. It is already over 1 at 0.3 eV, the lowest energy that is looked at, so no onset is given. A clear window, in which it stays under 1 just above the plasmon, is looked for only where the plasmon lies under 5 eV.", "At 633 nm, depending on the polarisation, it reflects 55% along a, 55% along b and 57% along c, a contrast of 3 points by the unrounded values.", "Between 0.5 and 5 eV, a small sphere of it in water absorbs with its most prominent peak at 2.97 eV, where its cross-section for each volume is 35 μm² per μm³ and ε is 0.50 + 6.4i. By 5 eV that cross-section has risen further, to 47. The sphere's plasmon needs ε₁ near −3.5 and a small ε₂.", "From 5.39 eV to 5.69 eV, ε₁ is negative for one polarisation and positive for another, and that is the widest of several such stretches. But to count as hyperbolic it has to be larger in size than ε₂ in both, and no such range is 0.05 eV wide. Within that stretch it comes nearest at 5.52 eV, where ε is −0.34 + 8.9i along a, −0.14 + 9.3i along b and 0.19 + 8.5i along c."]}, "run_times": {"this_property": ["r²SCAN single point with independent-particle optics (12 atoms, 270 k-points, 135-point k-mesh for the optics, 221 bands, k·p interpolation between the k-points): 2.7 min on 4 vCPUs (AMD EPYC)."]}}